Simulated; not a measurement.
{"formula": "Ca3Au3Ga2", "space_group": "Cmcm", "property": "relaxed structure and formation energy", "method": {"name": "r²SCAN", "program": "our DFT code", "known_error": "On alloys and other crystals with few anions or none in our tests, it missed measured formation enthalpies by 0.05 eV per atom and volumes by 1.5% on average. Its competing phases and elements may have used any of our builds. Put on one zero, their energies agreed within 0.13 meV per atom in nine of ten, but about one magnetic run in fifty ended in another state."}, "notes": ["A learned potential took the relaxation's first steps, and DFT finished it. No distortion of lower symmetry was looked for, except any that an order of spins or orbitals brings, so the crystal may be unstable against one.", "The values with spin–orbit coupling rest on a further run, with no atom moved. All the others leave it out. In our tests on six compounds, our DFT code and VASP differed by 0.01 eV per atom on average in the coupling's effect on the formation energy.", "The hull is built from a list of measured and predicted phases of these elements, in the same method. Most of those were relaxed by a learned potential and then loosely by DFT, which in a few left the potential's cell as it was.", "In our tests the cohesive energies of 22 transition metals missed by 0.4 eV per atom on average, and a compound carries its elements' errors in proportion.", "The states at the Fermi level are averaged over about 0.1 eV.", "A label such as Ca1 counts that element's sites, in the structure's order.", "The formation energy is relative to fcc Ca, fcc Au and α-Ga.", "Our list of phases has no other structure of this formula, so none was compared."], "structure": {"cell": {"a": 4.521, "b": 10.759, "c": 14.893}, "sites": [["Ca", "4c", 0, 0.1211, 0.25], ["Ca", "8f", 0, 0.4126, 0.1042], ["Au", "4c", 0, 0.8257, 0.25], ["Au", "8f", 0, 0.119, 0.0447], ["Ga", "8f", 0, 0.2901, 0.5964]], "relaxed_in": "r²SCAN", "before_relaxation": {"source": "a calculated one from the Alexandria database", "space_group": "Cmcm", "cell": {"a": 4.536, "b": 10.896, "c": 15.054}, "sites": [["Ca", "4c", 0, 0.1259, 0.25], ["Ca", "8f", 0, 0.4154, 0.105], ["Au", "4c", 0, 0.8323, 0.25], ["Au", "8f", 0, 0.1179, 0.045], ["Ga", "8f", 0, 0.2869, 0.5963]]}}, "values": {"formation_energy_eV_per_atom": -0.756, "energy_above_hull_meV_per_atom": 39, "cohesive_energy_eV_per_atom": 3.53, "band_gap_eV": 0.0, "states_at_fermi_level_per_eV_per_atom": 0.5, "unenhanced_sommerfeld_coefficient_mJ_per_K2_per_mol_of_atoms": 1.17, "density_g_per_cm3": 7.8, "volume_Å3_per_atom": 22.64, "magnetic_order": "none", "formation_energy_with_spin_orbit_eV_per_atom": -0.775, "band_gap_with_spin_orbit_eV": 0.0, "states_at_fermi_level_with_spin_orbit_per_eV_per_atom": 0.51, "dimensions_of_bonding": 3, "is_polar": false, "nearest_neighbours_Å": {"Au–Ga": 2.58, "Ca–Au": 3.06, "Ca–Ga": 3.14}, "neighbours": {"Ca1": "5 Au (2 at 3.06, 2 at 3.15 and 1 at 3.18 Å), 4 Ga at 3.35 Å and 6 Ca (2 at 3.81 and 4 at 3.85 Å)", "Ca2": "4 Ga (2 at 3.14, 1 at 3.20 and 1 at 3.27 Å), 7 Au at 3.18 to 3.29 Å and 4 Ca (1 at 3.63, 1 at 3.81 and 2 at 3.85 Å)", "Au1": "2 Ga at 2.60 Å (123° apart) and 7 Ca (2 at 3.15, 1 at 3.18 and 4 at 3.27 Å)", "Au2": "3 Ga (2 at 2.58 and 1 at 2.79 Å), 1 Au at 2.89 Å and 6 Ca at 3.06 to 3.29 Å", "Ga": "4 Au (2 at 2.58, 1 at 2.60 and 1 at 2.79 Å) and 6 Ca at 3.14 to 3.35 Å"}, "shortest_distances_of_other_pairs_Å": {"Ga–Ga": 3.76}, "lowest_mixture_of_other_formulas": [{"formula": "CaAuGa", "space_group": "Imm2", "share_of_atoms": 0.75, "formation_energy_eV_per_atom": -0.776, "structure_is_by_analogy": true}, {"formula": "CaAu", "space_group": "P2_1/m", "share_of_atoms": 0.25, "formation_energy_eV_per_atom": -0.853, "structure_is_by_analogy": true}], "energy_above_that_mixture_meV_per_atom": 39}, "notes_on_the_results": {"notes": ["The CaAuGa in the mixture lies 7 meV per atom below a measured form, which is in space group Pnma (COD 1510615).", "No lower state came from starting with parallel or opposed spins."]}, "run_times": {"relaxation_and_ground_state": ["The learned potential PET-MAD, first guess at the structure, which DFT may not use (16 atoms): 14 s on 4 vCPUs (AMD EPYC).", "Our DFT code, r²SCAN single point, 2 runs (16 atoms): 16 s (96 k-points, light settings) and 36 s (30 k-points, spin-polarised) on 4 vCPUs.", "Our DFT code, r²SCAN single point, 9 runs: from 12 s (16 atoms, 96 k-points, spin-polarised, light settings) to 44 s (32 atoms, 48 k-points, spin-polarised, light settings) on 16 vCPUs, summing to 3.2 min.", "Our DFT code, r²SCAN relaxation, 2 runs (16 atoms): 18 s (120 k-points, 6 steps) and 26 s (288 k-points, 4 steps) on 16 vCPUs (AMD EPYC).", "Our DFT code, r²SCAN single point with band energies (16 atoms, 180 k-points, bands at 150 k-points): 34 s on 16 vCPUs (AMD EPYC).", "Our DFT code, r²SCAN single point with density of states (16 atoms, 54 k-points, 432-point k-mesh for the density of states): 13 s on 16 vCPUs (AMD EPYC).", "Our DFT code, r²SCAN+SOC single point with density of states (16 atoms, 54 k-points, 432-point k-mesh for the density of states): 62 s on 16 vCPUs (AMD EPYC).", "Together these used 96 vCPU-minutes."]}}